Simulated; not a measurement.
{"formula": "CoZr6Cl15", "space_group": "Im-3m", "property": "band gap", "method": {"name": "HSE06, without phonons or spin–orbit coupling, but for the values that name the coupling", "program": "dft", "known_error": "In our tests on eight compounds of Cr, Fe, Co or Ni without moments, HSE06's gap was always wider than the measured one, by 0.5 to 2.3 eV, about as much as it lay above plain r²SCAN's."}, "notes": ["If this gap lies between the filled and the empty d levels of Co, HSE06 may overstate it, since in pyrite it sets such levels over 1 eV farther apart than GW does (Zhang and Jiang, 2021, Front. Chem. 9, 747972)."], "values": {"band_gap_eV": 1.85, "gap_type": "direct", "valence_top_at": "Γ", "conduction_bottom_at": "Γ", "least_direct_gap_eV": 1.85, "band_gap_with_spin_orbit_eV": 1.84}, "structure": {"cell": {"a": 10.266}, "sites": [["Co", "2a", 0, 0, 0], ["Zr", "12e", 0.2392, 0, 0], ["Cl", "6b", 0, 0.5, 0.5], ["Cl", "24h", 0, 0.2476, 0.2476]], "relaxed_in": "r²SCAN", "starting_structure": "a calculated one from the Materials Project"}, "ground_state": {"method": "r²SCAN", "program": "dft", "energy_above_hull_meV_per_atom": 0, "band_gap_eV": 1.34, "magnetic_order": "none"}, "notes_on_the_results": {"notes": ["The gap with spin–orbit coupling is HSE06's, less the 0.01 eV that the coupling takes from the gap in r²SCAN on this structure."]}, "run_times": {"this_property": ["HSE06 single point with band energies (22 atoms, 3×3×3 k-mesh, bands at 4 k-points): 60 s on 16 vCPUs (AMD EPYC).", "r²SCAN+SOC single point with band energies (22 atoms, 3×3×3 k-mesh, with a search for the band edges over many further k-points): 15 s on 16 vCPUs (AMD EPYC).", "Together these used 20 vCPU-minutes.", "Of these, the runs added for a study of the band edges with spin–orbit coupling (methods run: r²SCAN+SOC) used 4.0 vCPU-minutes.", "A calculation may also rest on runs that weren't added for it."]}}